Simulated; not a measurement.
{"title": "Co-reactant's ligand exchange, on α-cristobalite SiO₂(101) with 4.9 single silanols per nm²: first Pd(hfac)₂ binds at O–H and loses hfac as Hhfac; and in this step N₂H₄ replaces the grafted group's hfac with NHNH₂, releasing Hhfac", "sort": "co-reactant's ligand exchange", "process": "Steps of this sort occur in a co-reactant's half-cycle of atomic layer deposition. These molecules and this surface are one of many combinations that were calculated for comparison, and need not be a working process.", "equation": "O–Pd(hfac)* + N₂H₄ → O–Pd(NHNH₂)* + Hhfac", "notation": "A star marks what is bound to the surface. The atoms before a grafted atom count the surface's hydrogens that its ligands have taken, and it may be bonded to more. hfac is hexafluoroacetylacetonato.", "surface": "α-cristobalite SiO₂(101) with 4.9 single silanols per nm², carrying the product of O–H* + Pd(hfac)₂ → O–Pd(hfac)* + Hhfac. Its Pd atom is bonded to one O and one OH of the face's own", "molecules": ["Pd(hfac)₂, bis(hexafluoroacetylacetonato)palladium", "N₂H₄, hydrazine", "Hhfac, hexafluoroacetylacetone (enol)"], "series": [{"series": "on α-cristobalite SiO₂(101) with 4.9 single silanols per nm²: first M(hfac)₂ binds at O–H and loses hfac as Hhfac; and in this step N₂H₄ replaces the grafted group's hfac with NHNH₂, releasing Hhfac", "what_changes": "the central atom M", "here": "Pd"}, {"series": "on α-cristobalite SiO₂(101) with 4.9 single silanols per nm²: first PdL₂ binds at O–H and loses L as HL; and in this step N₂H₄ replaces the grafted group's L with NHNH₂, releasing HL", "what_changes": "the ligand L", "here": "hfac"}, {"series": "on α-cristobalite SiO₂(101) with 4.9 single silanols per nm²: first Pd(hfac)₂ binds at O–H and loses hfac as Hhfac; and in this step HY replaces the grafted group's hfac with Y, releasing Hhfac", "what_changes": "the molecule HY", "here": "N₂H₄"}], "method": {"slab": "The slab was cut from the bulk crystal, with two sheets of tetrahedra. Its lowest layers are held at the bulk's places, and their cut bonds are capped with H. Its top was annealed with the learned potential PET-MAD-S 1.6, and r²SCAN+rVV10 then chose among several forms. The cell has r²SCAN+rVV10's own lattice constants. For this record DFT relaxed all but the 40 held atoms of the slab's 126 (PdSi₃₂C₅H₁₆O₆₆F₆), in a periodic cell of 12.86 by 12.86 Å at 99° (1.63 nm²) that is 27.5 Å high. Any DFT that went into making the slab beforehand, as for its lattice constants, was done in our DFT code, another plane-wave PAW code.", "dft": "Plane-wave PAW DFT in VASP 6.6.1, with a cutoff of 500 eV, the Γ point alone, Gaussian smearing of 0.01 eV and a dipole correction. Each gas is one molecule in a box, at the same cutoff. The PAW datasets are VASP's C_GW_new, F_GW_new, H_GW, N_GW_new, O_GW_new, Pd_sv_GW and Si, whose projectors are applied in real space on slabs. Structures were converged on r²SCAN+rVV10's own forces, to 0.03 eV/Å unless a doubt says otherwise, by our optimiser, in which a learned potential only chooses the next point. Each energy is then a single point from a fresh start, with its total moment held at a whole number. Where a closed shell on a slab had orbitals that polarise easily, or a narrow gap, a start with opposed moments was tried too, and a triplet if that won, if the gap was narrow or, in r²SCAN+rVV10, if one atom had filled and empty levels close together. A molecule with a small gap was tried at other total moments. Other methods began from r²SCAN+rVV10's moments, and on a slab kept an open shell's total. The lowest state is given, and that search can miss a lower one. The values in HSE06-D3(BJ), rev-vdW-DF2 and RPBE are such single points on r²SCAN+rVV10's structures, and not those methods' own minima or saddles. RPBE has no dispersion term, so can put a state that dispersion binds, as it does a large adsorbed molecule, far too high. Short launches in RPBE start each run, seed its spins, and print the charges of r²SCAN+rVV10's orbitals, which they then hold still. Their energies and forces, of which VASP can warn, aren't used.", "search": "Paths were searched with the potential PET-MAD (PET-MAD-S 1.6, learned from r²SCAN without spin), with D3(BJ) added. From 6 choices of reacting atoms it relaxed 212 poses with the bonds half made, tried to climb from 32 of them to saddles, and drove the bonds from 20 other starts, and found 10 paths, repeats included. The choices were of these sorts: at the grafted Pd, with the molecule's hydrogen going straight to the hfac; at the grafted Pd, with the molecule's proton passed on by an OH bonded to one Si; at the grafted Pd, with the molecule's proton passed on by an OH bonded to one Pd and one Si. A second learned potential made 186 further searches for saddles and relaxed 200 poses of the adsorbed gas. The path that is given began as the second potential's proposal. 4 of the lowest paths were then tried in DFT. The record gives one that runs downhill from the gas if there is one, and otherwise the lowest, preferring those without side reactions. Each saddle has a negative curvature in DFT, and was followed down on both sides. A lower path, or another reaction altogether, may exist. Any barrier between the gas and the path's start wasn't searched for in DFT.", "clusters": "A value “on a cluster” is the slab's in HSE06-D3(BJ), plus the named method's less HSE06-D3(BJ)'s on C5H10F6N2O4PdSi, which is cut from each structure around the reacting atoms, with H on its 4 cut bonds. A gas is its own cluster. Those runs are PySCF's, all-electron and scalar-relativistic (X2C), with density fitting and no counterpoise correction. The functionals are in x2c-TZVPPall with added diffuse functions, and the VV10 and rVV10 terms are evaluated on densities that were converged without them. Whatever the cluster leaves out, such as most of a molecule's binding by dispersion, stays the hybrid's. As a test of the cut, the change from r²SCAN+rVV10 to HSE06-D3(BJ) in the barrier differs by 0.00 eV between cluster and slab, or 0% of that value. In six other cases, ωB97M-V's values on a cluster lay a mean 0.07 eV (6%) from its values on the whole slab in our DFT code, mostly binding more, and 0.19 eV (25%) for one adsorption.", "zero_point_terms": "They are harmonic, from the vibrations of 14 atoms at and around the reacting bonds, with all the others held. Each is for r²SCAN+rVV10's own states, and needn't suit a method whose value is between others. None is given for a value whose free molecule isn't wholly among those atoms. DFT's are from central differences of 0.03 Å, which soften the turning of an X–H, so that a free H₂'s or HF's reads up to about 200i cm⁻¹. "}, "known_errors": ["This sort of step missed our check against measurements. Against 4 measured apparent activation energies, of silanes with silica's OH and of water with Al–CH₃, with zero-point terms added, r²SCAN+rVV10 was off by 0.27 eV on average (31% of their mean size), and too low in 2. On the same structures the error was 0.26 eV (30%) in HSE06-D3(BJ), 0.28 eV (33%) in rev-vdW-DF2, 0.48 eV (56%) in RPBE. Of 5 differences over 0.3 eV between those cases, r²SCAN+rVV10 had the right sign in 3, and was off by 0.45 eV (55%) on average. One reference was measured in supercritical CO₂, and one is our slope through two measured rates. No barrier of a metal precursor, or on a nitride, was checked. As a rough test of energies, one molecule's ligand exchanges in r²SCAN+rVV10 released this share of a whole cycle's measured heat, which includes the film's condensation: 72% for Al₂O₃. These checks, and any counts of repeated searches, are from calculations in our DFT code, another code. On our DFT code's structures for 81 cases, VASP's barriers and energies differed from that code's by a mean 0.016 eV in r²SCAN+rVV10 (1.4% of their mean size), by 0.009 eV or less in HSE06-D3(BJ) and RPBE (under 1%), and by 0.031 eV in rev-vdW-DF2 (3%). In the 38 quickest of 64 cases that were repeated whole, r²SCAN+rVV10's values differed by a median 0.013 eV (1%). But three of those searches ended with another path or site, and had values up to fourfold, or 1.5 eV, apart.", "In 97 random steps of this kind, searched with one potential, a second search with twice the tries found a path more than 0.1 eV lower, or one with no barrier, in 16, where barriers averaged 0.9 eV. Three slower ones hadn't ended, and neither search can find a mechanism that wasn't among its routes.", "In our DFT code, a finer k-mesh moved barriers and reaction energies by under 0.01 eV on average (under 1%), and by 0.17 eV at most.", "Energies are electronic ones, extrapolated to no smearing, with no zero-point, thermal or entropy terms and no spin–orbit coupling. They hold for this slab and coverage, and the slab's size wasn't varied for this case."], "doubts": ["Some of these results are doubtful; see the notes after them."], "reacting_bonds": {"site_and_mechanism": "at the grafted Pd, with the molecule's hydrogen going straight to the hfac", "bonds_to_form": ["H129–O118", "Pd112–N127"], "bonds_to_break": ["N127–H129"], "bonds_free_to_break_or_stay": ["Pd112–O118", "Pd112–O125"]}, "outcome": "Two saddles were found on the path. The path's largest rise is from the adsorbed complex to the products apart.", "values": [{"quantity": "barrier", "definition": "The energy of saddle 2 less that of the adsorbed complex. It's the path's largest rise from a minimum to a later saddle. The path itself starts 1.09 eV above the latter, and no barrier between those two was calculated.", "eV": {"r²SCAN+rVV10": 1.98, "HSE06-D3(BJ)": 2.06, "rev-vdW-DF2": 1.93, "RPBE": 1.88, "ωB97M-V on a cluster": 2.05}, "agreement": "The slab's 3 methods with dispersion span 0.13 eV, or 7% of r²SCAN+rVV10's value.", "zero_point_term_to_add_eV": {"r²SCAN+rVV10": -0.1}}, {"quantity": "saddle's energy from the gas", "definition": "The energy of saddle 2 less that of the reactants apart. It's negative where the saddle lies below the gas's level.", "eV": {"r²SCAN+rVV10": 0.22, "HSE06-D3(BJ)": 0.31, "rev-vdW-DF2": 0.19, "RPBE": 0.61, "ωB97M-V on a cluster": 0.34}, "agreement": "The slab's 3 methods with dispersion agree on the sign, and span 0.12 eV, or 55% of r²SCAN+rVV10's value. RPBE, without dispersion, has the same sign as r²SCAN+rVV10.", "zero_point_term_to_add_eV": {"r²SCAN+rVV10": -0.01}}, {"quantity": "reverse barrier, out of an earlier well", "definition": "The energy of saddle 1 less that of intermediate 1. It's the largest such rise on the way back from the path's end. In RPBE, another of the path's saddles or minima gives a larger value, which is the one given. Intermediate 1 comes before the step's own change is complete, and from the path's end back to it the largest rise is only 0.31 eV in r²SCAN+rVV10.", "eV": {"r²SCAN+rVV10": 0.67, "HSE06-D3(BJ)": 0.74, "rev-vdW-DF2": 0.64, "RPBE": 0.52, "ωB97M-V on a cluster": 0.72}, "agreement": "The slab's 3 methods with dispersion span 0.10 eV, or 15% of r²SCAN+rVV10's value.", "zero_point_term_to_add_eV": {"r²SCAN+rVV10": -0.06}}, {"quantity": "largest rise", "definition": "Each method's own largest rise from one state to a later one, between the reactants and the products, among the states that it calculated. In r²SCAN+rVV10 it's from the adsorbed complex to the products apart.", "eV": {"r²SCAN+rVV10": 2.42, "HSE06-D3(BJ)": 2.28, "rev-vdW-DF2": 2.18, "RPBE": 1.88, "ωB97M-V on a cluster": 2.28}, "agreement": "The slab's 3 methods with dispersion span 0.24 eV, or 10% of r²SCAN+rVV10's value."}, {"quantity": "adsorption energy", "definition": "The energy of the adsorbed complex less that of the reactants apart. It's negative where the gas binds. The value includes a change of the surface's own, in which O105–Pd112 parted. Only places near the reacting sites were searched.", "eV": {"r²SCAN+rVV10": -1.77, "HSE06-D3(BJ)": -1.75, "rev-vdW-DF2": -1.74, "RPBE": -1.28, "ωB97M-V on a cluster": -1.7}, "agreement": "The slab's 3 methods with dispersion agree on the sign, and span 0.03 eV, or 2% of r²SCAN+rVV10's value. RPBE, without dispersion, has the same sign as r²SCAN+rVV10.", "zero_point_term_to_add_eV": {"r²SCAN+rVV10": 0.09}}, {"quantity": "reaction energy", "definition": "The energy of the products apart less that of the reactants apart. It's negative where the step releases energy. The surface after was relaxed from this path's end, and may not be in its lowest form.", "eV": {"r²SCAN+rVV10": 0.66, "HSE06-D3(BJ)": 0.52, "rev-vdW-DF2": 0.44, "RPBE": -0.08, "ωB97M-V on a cluster": 0.57}, "agreement": "The slab's 3 methods with dispersion agree on the sign, and span 0.22 eV, or 33% of r²SCAN+rVV10's value. RPBE, without dispersion, has the opposite sign to r²SCAN+rVV10."}, {"quantity": "reaction energy to the lowest product found", "definition": "The same equation's energy, to the lowest product found, which DFT relaxed from a like state that this or another case had reached on the same face. This case's series take this value. In it Pd112 is bonded to N128, N127, O97 and O105; N127 is bonded to H130, N128 and Pd112.", "eV": {"r²SCAN+rVV10": 0.31, "HSE06-D3(BJ)": 0.15, "rev-vdW-DF2": 0.15, "RPBE": -0.15}, "agreement": "The slab's 3 methods with dispersion agree on the sign, and span 0.16 eV, or 52% of r²SCAN+rVV10's value. RPBE, without dispersion, has the opposite sign to r²SCAN+rVV10."}, {"quantity": "reaction energy before anything leaves", "definition": "The energy of the path's end less that of the reactants apart.", "eV": {"r²SCAN+rVV10": -0.1, "HSE06-D3(BJ)": -0.1, "rev-vdW-DF2": -0.18, "RPBE": 0.09, "ωB97M-V on a cluster": -0.05}, "agreement": "The slab's 3 methods with dispersion agree on the sign, and span 0.08 eV. RPBE, without dispersion, has the opposite sign to r²SCAN+rVV10.", "zero_point_term_to_add_eV": {"r²SCAN+rVV10": 0.03}}, {"quantity": "desorption energy of what leaves", "definition": "The energy of the products apart less that of the path's end. It includes the surface's relaxation afterwards, and no barrier to it was searched for.", "eV": {"r²SCAN+rVV10": 0.75, "HSE06-D3(BJ)": 0.63, "rev-vdW-DF2": 0.62, "RPBE": -0.17, "ωB97M-V on a cluster": 0.63}, "agreement": "The slab's 3 methods with dispersion agree on the sign, and span 0.13 eV, or 17% of r²SCAN+rVV10's value. RPBE, without dispersion, has the opposite sign to r²SCAN+rVV10."}], "rate_constants": {"about": "log₁₀ of rates in s⁻¹ over one saddle at one site, by harmonic transition-state theory. Each takes its method's energies, and r²SCAN+rVV10's quantum vibrations of the atoms that the zero-point terms cover, with those under 50 cm⁻¹ raised to that. The spread is that of the methods with dispersion. It isn't the whole error, since tunnelling, other paths, anharmonic motion and the other atoms' entropy are left out. None is given where a barrier is too low for the theory, or from a molecule that the method binds by under 3kT. They haven't been checked against measurements, and aren't rates of growth or etching.", "tables": [{"of": "From the adsorbed complex over saddle 2. The molecule can desorb instead, so this doesn't rank gases by how readily they react. The products lie above this saddle, so the whole step can be far slower.", "rates": [{"celsius": 100, "log10_per_second": {"r²SCAN+rVV10": -12.7, "HSE06-D3(BJ)": -13.7, "rev-vdW-DF2": -12.0, "RPBE": -11.3, "ωB97M-V on a cluster": -13.6}, "spread_in_decades": 1.7}, {"celsius": 200, "log10_per_second": {"r²SCAN+rVV10": -7.2, "HSE06-D3(BJ)": -8.1, "rev-vdW-DF2": -6.7, "RPBE": -6.2, "ωB97M-V on a cluster": -7.9}, "spread_in_decades": 1.4}, {"celsius": 300, "log10_per_second": {"r²SCAN+rVV10": -3.7, "HSE06-D3(BJ)": -4.4, "rev-vdW-DF2": -3.2, "RPBE": -2.8, "ωB97M-V on a cluster": -4.2}, "spread_in_decades": 1.2}, {"celsius": 400, "log10_per_second": {"r²SCAN+rVV10": -1.2, "HSE06-D3(BJ)": -1.7, "rev-vdW-DF2": -0.8, "RPBE": -0.4, "ωB97M-V on a cluster": -1.6}, "spread_in_decades": 0.9}]}, {"of": "Backwards from intermediate 1 over saddle 1. In RPBE another saddle or minimum gives a larger rise, so there the step is probably slower.", "rates": [{"celsius": 100, "log10_per_second": {"r²SCAN+rVV10": 5.0, "HSE06-D3(BJ)": 4.1, "rev-vdW-DF2": 5.4, "RPBE": null, "ωB97M-V on a cluster": 4.4}, "spread_in_decades": 1.3}, {"celsius": 200, "log10_per_second": {"r²SCAN+rVV10": 6.9, "HSE06-D3(BJ)": 6.2, "rev-vdW-DF2": 7.2, "RPBE": null, "ωB97M-V on a cluster": 6.4}, "spread_in_decades": 1.0}, {"celsius": 300, "log10_per_second": {"r²SCAN+rVV10": 8.1, "HSE06-D3(BJ)": 7.5, "rev-vdW-DF2": 8.3, "RPBE": null, "ωB97M-V on a cluster": 7.7}, "spread_in_decades": 0.8}, {"celsius": 400, "log10_per_second": {"r²SCAN+rVV10": 9.0, "HSE06-D3(BJ)": 8.5, "rev-vdW-DF2": 9.2, "RPBE": null, "ωB97M-V on a cluster": 8.6}, "spread_in_decades": 0.7}]}]}, "notes": ["Where two minima follow each other on the path, the saddle between them wasn't located. They can differ in conformation or in bonding.", "HSE06-D3(BJ)'s exact exchange is on VASP's coarser grid (PRECFOCK = Fast). "], "states": {"about": "All of these are r²SCAN+rVV10's, unless a key names another method. An atom's number is its place in the cell, and a bonded neighbour is any atom within about 1.3 times the sum of the covalent radii, which at a saddle can be a mere contact. Energies count from the surface before the step, with any arriving gas far away. An imaginary wavenumber is from DFT's curvature along a direction that the optimiser's model gave, so its size is roughly a lower limit. Stiff vibrations are the harmonic ones above 1300 cm⁻¹, of the atoms around the reacting bonds alone. A slab's gap and edges are those of the whole thin slab at its k-points, surface states and underside included, so they aren't the material's own. Where a molecule has no bound empty level, its LUMO is a state of its box. The dipole is the whole cell's, and is positive where its positive end is on top. Bader's charges are from VASP's smooth valence density, in basins that critic2 found, and in tests lay up to 0.23 e from those of our DFT code (about 6% of Si's, and 10% of H's). Bader's charges are left out where their basins were doubtful, and on a slab with covalent bonds between like atoms, where their signs can mislead. Hirshfeld's are on another scale, and are usually several times smaller. ", "in_order": [{"state": "the surface before the step", "is": "a minimum", "lengths_Å": {"Pd112–O118": 1.96, "Pd112–O125": 1.98}, "stiff_vibrations_per_cm": [1467, 1579, 3722], "bonded_neighbours_Å": {"Pd112": "O118 1.96, O125 1.98, O98 1.99, O105 2.12", "O118": "C117 1.26, Pd112 1.96", "O125": "C120 1.27, Pd112 1.98"}, "hirshfeld_charges_e": {"O118": -0.17, "O125": -0.2}, "gap_eV": {"r²SCAN+rVV10": 2.63, "HSE06-D3(BJ)": 4.0}, "band_edges_from_the_vacuum_eV": {"r²SCAN+rVV10": {"highest_filled": -6.66, "lowest_empty": -4.02}, "HSE06-D3(BJ)": {"highest_filled": -7.54, "lowest_empty": -3.54}}, "dipole_e_Å": 0.04}, {"state": "the arriving gas", "is": "a molecule of N₂H₄", "lengths_Å": {"N127–H129": 1.02}, "stiff_vibrations_per_cm": [1328, 1666, 1680, 3418, 3430, 3524, 3530], "bonded_neighbours_Å": {"N127": "H130 1.01, H129 1.02, N128 1.43", "H129": "N127 1.02"}, "bader_charges_e": {"N127": -0.81, "H129": 0.4}, "hirshfeld_charges_e": {"N127": -0.2, "H129": 0.1}, "homo_lumo_gap_eV": {"r²SCAN+rVV10": 5.76, "HSE06-D3(BJ)": 6.31}}, {"state": "the adsorbed complex", "is": "a minimum off the path, the lowest that was found with the gas whole, which may lie at another site", "energy_eV": -1.77, "lengths_Å": {"N127–H129": 1.02, "N127–Pd112": 2.03, "H129–Pd112": 2.51}, "bonded_neighbours_Å": {"Pd112": "O98 1.99, O125 1.99, O118 2.02, N127 2.03", "N127": "H130 1.02, H129 1.02, N128 1.44, Pd112 2.03", "H129": "N127 1.02"}, "hirshfeld_charges_e": {"N127": -0.09, "H129": 0.1}, "gap_eV": {"r²SCAN+rVV10": 2.79, "HSE06-D3(BJ)": 3.98}, "dipole_e_Å": 0.05, "other_bonds_since_the_reactants": "O105–Pd112 parted"}, {"state": "the path's start", "is": "a minimum", "energy_eV": -0.68, "lengths_Å": {"H129–O118": 4.52, "Pd112–N127": 3.42, "N127–H129": 1.01, "Pd112–O118": 1.96, "Pd112–O125": 1.98}}, {"state": "saddle 1", "is": "a saddle", "energy_eV": -0.09, "lengths_Å": {"H129–O118": 2.8, "Pd112–N127": 2.35, "N127–H129": 1.01, "Pd112–O118": 2.24, "Pd112–O125": 1.96}, "angles_deg": {"N127–H129–O118": 81, "Pd112–O118–H129": 69, "H129–N127–Pd112": 113, "O118–Pd112–N127": 76, "O125–Pd112–N127": 99}, "bonded_neighbours_Å": {"Pd112": "O125 1.96, O98 1.99, O105 2.22, O118 2.24, N127 2.35", "O118": "C117 1.24, Pd112 2.24", "O125": "C120 1.27, Pd112 1.96", "N127": "H129 1.01, H130 1.02, N128 1.43, Pd112 2.35", "H129": "N127 1.01"}, "bader_charges_e": {"Pd112": 1.01, "O118": -1.12, "O125": -1.09, "N127": -0.81, "H129": 0.45}, "hirshfeld_charges_e": {"O118": -0.2, "O125": -0.2, "N127": -0.13, "H129": 0.12}, "gap_eV": {"r²SCAN+rVV10": 1.27, "HSE06-D3(BJ)": 2.92}, "dipole_e_Å": 0.11}, {"state": "intermediate 1", "is": "a minimum", "energy_eV": -0.77, "lengths_Å": {"H129–O118": 2.39, "Pd112–N127": 2.0, "N127–H129": 1.02, "Pd112–O118": 3.11, "Pd112–O125": 2.01}, "bonded_neighbours_Å": {"Pd112": "N127 2.00, O98 2.00, O125 2.01, O105 2.17", "O118": "C117 1.23", "O125": "C120 1.28, Pd112 2.01", "N127": "H129 1.02, H130 1.02, N128 1.44, Pd112 2.00", "H129": "N127 1.02"}, "bader_charges_e": {"Pd112": 0.94, "O118": -1.17, "O125": -1.15, "N127": -0.75, "H129": 0.49}, "hirshfeld_charges_e": {"O118": -0.23, "O125": -0.25, "N127": -0.07, "H129": 0.13}, "gap_eV": {"r²SCAN+rVV10": 2.47, "HSE06-D3(BJ)": 3.8}, "dipole_e_Å": 0.14}, {"state": "intermediate 2", "is": "a minimum", "energy_eV": -0.68, "lengths_Å": {"H129–O118": 1.6, "Pd112–N127": 1.97, "N127–H129": 1.05, "Pd112–O118": 3.48, "Pd112–O125": 2.02}}, {"state": "saddle 2", "is": "a saddle", "energy_eV": 0.22, "lengths_Å": {"H129–O118": 0.99, "Pd112–N127": 1.93, "N127–H129": 2.33, "Pd112–O118": 3.77, "Pd112–O125": 2.56}, "angles_deg": {"N127–H129–O118": 141, "Pd112–O118–H129": 21, "H129–N127–Pd112": 84, "O118–Pd112–N127": 57, "O125–Pd112–N127": 77}, "bonded_neighbours_Å": {"Pd112": "N127 1.93, N128 2.33, O98 2.08, O105 2.25", "O118": "H129 0.99, C117 1.31", "O125": "C120 1.24", "N127": "H130 1.02, N128 1.37, Pd112 1.93", "H129": "O118 0.99"}, "bader_charges_e": {"Pd112": 0.71, "O118": -1.22, "O125": -1.18, "N127": -0.53, "H129": 0.72}, "hirshfeld_charges_e": {"O118": -0.12, "O125": -0.21, "N127": -0.17, "H129": 0.13}, "gap_eV": {"r²SCAN+rVV10": 1.5, "HSE06-D3(BJ)": 2.61}, "dipole_e_Å": 0.76, "other_bonds_since_the_reactants": "Pd112–N128 formed"}, {"state": "the path's end", "is": "a minimum", "energy_eV": -0.1, "lengths_Å": {"H129–O118": 1.01, "Pd112–N127": 1.99, "N127–H129": 3.71, "Pd112–O118": 5.0, "Pd112–O125": 3.43}, "bonded_neighbours_Å": {"Pd112": "N127 1.99, N128 2.02, O98 2.06, O105 2.25", "O118": "H129 1.01, C117 1.30", "O125": "C120 1.24", "N127": "H130 1.03, N128 1.39, Pd112 1.99", "H129": "O118 1.01"}, "bader_charges_e": {"Pd112": 0.66, "O118": -1.2, "O125": -1.17, "N127": -0.55, "H129": 0.71}, "hirshfeld_charges_e": {"O118": -0.12, "O125": -0.17, "N127": -0.2, "H129": 0.14}, "gap_eV": {"r²SCAN+rVV10": 1.32, "HSE06-D3(BJ)": 2.56}, "dipole_e_Å": 0.73, "other_bonds_since_the_reactants": "Pd112–N128 formed"}, {"state": "the surface after the step", "is": "a minimum", "lengths_Å": {"Pd112–N127": 1.98}, "stiff_vibrations_per_cm": [1446, 1626, 3365, 3428, 3538, 3614], "bonded_neighbours_Å": {"Pd112": "N127 1.98, N128 2.03, O98 2.05, O105 2.24", "N127": "H130 1.03, N128 1.39, Pd112 1.98"}, "bader_charges_e": {"Pd112": 0.67, "N127": -0.55}, "hirshfeld_charges_e": {"N127": -0.2}, "gap_eV": {"r²SCAN+rVV10": 2.94, "HSE06-D3(BJ)": 4.43}, "band_edges_from_the_vacuum_eV": {"r²SCAN+rVV10": {"highest_filled": -5.06, "lowest_empty": -2.13}, "HSE06-D3(BJ)": {"highest_filled": -5.99, "lowest_empty": -1.56}}, "dipole_e_Å": 0.83, "other_bonds_since_the_reactants": "Pd112–N128 formed"}, {"state": "the leaving gas", "is": "a molecule of C₅H₂O₂F₆", "lengths_Å": {"H129–O118": 1.02}, "stiff_vibrations_per_cm": [1382, 1548, 1651, 2773], "bonded_neighbours_Å": {"O118": "H129 1.02, C117 1.30", "O125": "C120 1.24", "H129": "O118 1.02"}, "bader_charges_e": {"O118": -1.19, "O125": -1.13, "H129": 0.69}, "hirshfeld_charges_e": {"O118": -0.14, "O125": -0.19, "H129": 0.13}, "homo_lumo_gap_eV": {"r²SCAN+rVV10": 3.7, "HSE06-D3(BJ)": 4.6}}]}, "structures": {"about": "Positions in Å of the reacting groups and the atoms that hold them, with the vacuum along +z. The slab is periodic in its plane, so two bonded atoms may be printed a cell apart. The minima and saddles are r²SCAN+rVV10's.", "the path's start": "O98 1.75 11.20 13.85; O105 4.75 11.77 14.23; Pd112 3.27 10.39 14.86; F113 0.04 7.47 16.02; C114 1.21 7.09 16.52; F115 1.54 5.90 15.98; F116 1.06 6.90 17.84; C117 2.31 8.12 16.24; O118 1.98 9.02 15.42; C119 3.53 7.92 16.90; C120 4.63 8.75 16.75; C121 5.93 8.40 17.49; F122 6.84 7.95 16.61; F123 6.44 9.48 18.08; F124 5.75 7.45 18.42; O125 4.76 9.78 16.02; H126 3.61 7.08 17.57; N127 1.72 13.29 15.81; N128 0.62 13.06 16.70; H129 2.56 13.40 16.37; H130 1.84 12.52 15.15; H131 0.42 12.06 16.74; H132 -0.20 13.50 16.28", "saddle 1": "O98 1.47 11.51 13.77; O105 4.68 11.72 14.18; Pd112 2.85 10.83 15.05; F113 -0.07 7.13 16.12; C114 1.20 6.88 16.42; F115 1.64 5.88 15.63; F116 1.24 6.43 17.69; C117 2.08 8.13 16.22; O118 1.62 8.98 15.43; C119 3.29 8.13 16.93; C120 4.25 9.12 16.88; C121 5.58 8.90 17.60; F122 6.58 8.83 16.69; F123 5.86 9.92 18.42; F124 5.61 7.77 18.33; O125 4.24 10.25 16.30; H126 3.51 7.26 17.54; N127 1.23 11.53 16.61; N128 1.29 12.88 17.07; H129 1.18 10.92 17.41; H130 0.43 11.35 16.00; H131 0.35 13.26 17.18; H132 1.75 13.43 16.35", "saddle 2": "O98 1.32 11.63 13.69; O105 4.68 11.65 14.21; Pd112 2.70 11.25 15.20; F113 1.13 5.22 16.72; C114 2.31 5.43 16.13; F115 2.18 5.13 14.83; F116 3.19 4.57 16.66; C117 2.77 6.87 16.31; O118 1.79 7.72 16.18; C119 4.09 7.14 16.53; C120 4.52 8.49 16.66; C121 6.02 8.78 16.82; F122 6.39 9.81 16.03; F123 6.27 9.14 18.09; F124 6.79 7.73 16.53; O125 3.77 9.47 16.71; H126 4.80 6.33 16.56; N127 1.30 10.84 16.45; N128 2.03 11.49 17.42; H129 2.11 8.65 16.28; H130 0.49 11.41 16.20; H131 2.49 10.88 18.07; H132 1.67 12.36 17.79", "the path's end": "O98 1.39 11.66 13.71; O105 4.63 11.53 14.12; Pd112 2.71 11.52 15.29; F113 1.83 4.10 17.14; C114 2.65 4.59 16.20; F115 2.03 4.47 15.01; F116 3.76 3.85 16.17; C117 2.97 6.04 16.47; O118 1.90 6.77 16.65; C119 4.25 6.51 16.52; C120 4.44 7.88 16.82; C121 5.87 8.43 16.98; F122 6.00 9.61 16.36; F123 6.12 8.63 18.29; F124 6.80 7.59 16.50; O125 3.52 8.68 17.04; H126 5.08 5.85 16.33; N127 1.69 11.38 16.99; N128 3.05 11.46 17.28; H129 2.22 7.71 16.81; H130 1.30 12.31 17.15; H131 3.43 10.57 17.59; H132 3.40 12.28 17.76"}, "notes_on_the_results": {"doubts": ["The path's start lies 1.09 eV above the adsorbed complex. No path up to it was converged, so a higher saddle may lie there. Or a much easier way may start from that complex."]}, "run_times": ["search for the lowest product with the learned potential PET-MAD and D3(BJ), 2 runs (132 to 141 atoms): 457 to 912 s each on 16 vCPUs (AMD EPYC).", "first guesses at the step's saddles with the learned potential PET-MAD and D3(BJ), 2 runs (132 to 141 atoms): 568 to 662 s each on 16 vCPUs (AMD EPYC).", "relaxations with a learned potential, and not DFT, 3 runs (117 to 132 atoms): 21 to 77 s each on one shared H100.", "checks of the proposed structures with the learned potential PET-MAD and D3(BJ), 3 runs (132 to 141 atoms): 92 to 1,674 s each on 8 vCPUs (AMD EPYC).", "search for the step's paths with the learned potential PET-MAD and D3(BJ) (132 atoms): 10,186 s on 16 vCPUs (AMD EPYC).", "searches for saddles and their ends with a learned potential, and not DFT, 3 runs (132 atoms): 27 to 367 s each on one shared H100.", "single points of a molecule or a capped cluster in HSE06-D3(BJ), ωB97M-V, r²SCAN+rVV10, in a triple-zeta basis, in PySCF, 2 runs (15 to 23 atoms): 156 to 587 s each on 16 vCPUs (AMD EPYC).", "single points of a molecule or a capped cluster in HSE06-D3(BJ), ωB97M-V, r²SCAN+rVV10, in a triple-zeta basis, in PySCF, 2 runs (6 to 14 atoms): 22 to 145 s each on 8 vCPUs (AMD EPYC, Intel Xeon).", "single points of a molecule or a capped cluster in HSE06-D3(BJ), ωB97M-V, r²SCAN+rVV10, in a triple-zeta basis, in PySCF, 5 runs (29 atoms): 295 to 368 s each on 32 vCPUs (AMD EPYC, Intel Xeon)."]}